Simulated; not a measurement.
{"formula": "CoNi2", "space_group": "C2/m", "property": "Bader charges", "method": {"name": "r²SCAN, with Bader's analysis of the density", "program": "our DFT code", "known_error": "In our tests on over 100 crystals, our DFT code's and VASP's mean charges of an element differed by 0.01 e in the median, and by about 0.3 e at most, in perchlorates, where our DFT code's match a calculation with all the electrons."}, "notes": ["A Bader charge is not an oxidation state: in a salt it's usually smaller, and in an alloy it also counts how the atoms share the space.", "Our own script averages the atoms' charges, and gives any maximum of the density on a bond between two like atoms of a non-metal or metalloid to those atoms.", "Electrons between the atoms, as in an electride, count as an atom's unless the density has a maximum there.", "The remaining notes are on the crystal's structure and ground state.", "r²SCAN puts the magnetic metals Cr, Fe and Co too low in energy beside many of their compounds, so one that has been made can seem unstable, most of all where that element is among its competing phases.", "r²SCAN can give a metal moments that are too large, or that the real one lacks, and can choose the wrong order."], "structure": {"cell": {"a": 9.201, "b": 2.422, "c": 6.778, "beta": 121.79}, "sites": [["Co", "4i", 0.13, 0, 0.1684], ["Ni", "4i", 0.1338, 0, 0.5169], ["Ni", "4i", 0.3859, 0, 0.1615]], "relaxed_in": "r²SCAN", "starting_structure": "a calculated one from the Alexandria database"}, "values": {"mean_charges_e": {"Co": 0.12, "Ni": -0.06}, "mean_basin_volumes_Å3": {"Co": 10.4, "Ni": 10.9}}, "ground_state": {"method": "r²SCAN", "program": "our DFT code", "energy_above_hull_meV_per_atom": 88, "magnetic_order": "ferromagnetic"}, "notes_on_the_results": {"notes": ["The remaining notes are on the crystal's structure and ground state.", "Another structure of this formula, one from Alexandria in space group Immm, lies 83 meV per atom below the crystal."]}, "run_times": {"this_property": ["Our DFT code, r²SCAN single point with Bader charges (6 atoms, 1,323 k-points, spin-polarised): 54 s on 16 vCPUs (Intel Xeon)."]}}